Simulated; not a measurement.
{"formula": "LiPb2BiSe4", "space_group": "P2/m", "property": "refractive index and optical absorption", "method": {"name": "r²SCAN+rVV10 by independent particles, moved to HSE06's gap, without excitons, local fields, phonons or spin–orbit coupling", "program": "dft", "known_error": "In our test on PbTe, whose gap spin–orbit coupling nearly closes, this method falsely made it a solar cell of 28% efficiency."}, "notes": ["If p, d or f levels of Pb and Bi form a band edge, spin–orbit coupling mixes them, which can shrink the spread between polarisations.", "The remaining notes are on the crystal's structure and ground state.", "Without spin–orbit coupling, the gap in r²SCAN+rVV10 of a compound of Pb, Bi or Po can be far wider than the real one, as it is in PbTe and Bi₂Te₃.", "With spin–orbit coupling a gap in r²SCAN+rVV10 is usually too narrow, so it needn't be nearer the real one than the gap without."], "caution": "Some of these results are doubtful; see the notes after them.", "values": {"refractive_index_at_long_wavelengths": 4.23, "electronic_permittivity": 17.9, "refractive_index_at_589_nm": 5.62, "refractive_index_at_589_nm_by_polarisation": {"along b": 5.08, "at 54° from a": 5.11, "at 35° from c": 6.61}, "birefringence_at_long_wavelengths": 0.213, "birefringence_at_589_nm": 1.523, "abbe_number": null, "onset_of_direct_absorption_at_1_per_μm_eV": 0.89, "onset_above_band_gap_eV": 0.51, "onset_of_direct_absorption_at_10_per_μm_eV": 1.49, "direct_absorption_at_589_nm_per_μm": 50, "efficiency_of_an_ideal_solar_cell_0.5_μm_thick_by_direct_absorption_percent": 7.1}, "structure": {"cell": {"a": 7.24, "b": 4.232, "c": 7.29, "beta": 108.73}, "sites": [["Li", "1a", 0, 0, 0], ["Pb", "1f", 0, 0.5, 0.5], ["Pb", "1g", 0.5, 0, 0.5], ["Bi", "1e", 0.5, 0.5, 0], ["Se", "2m", 0.2457, 0, 0.7699], ["Se", "2n", 0.2402, 0.5, 0.2331]], "relaxed_in": "r²SCAN+rVV10", "starting_structure": "a calculated one from the Alexandria database"}, "ground_state": {"method": "r²SCAN+rVV10", "program": "dft", "energy_above_hull_meV_per_atom": 29, "magnetic_order": "none"}, "notes_on_the_results": {"notes": ["Spin–orbit coupling takes much of HSE06's gap, so this spectrum, which lacks it, may be far from the real one.", "Every transition is moved up by 0.13 eV, which makes the least direct gap 0.38 eV, as in HSE06. That is also its band gap.", "The transition across r²SCAN+rVV10's least direct gap, at Γ, is allowed: its Kane energy 2|p|²/m is 1.03 eV, as a mean over polarisations.", "Direct absorption that is under 1 per μm, but can still matter in a thick piece, begins at the least direct gap of 0.38 eV.", "Some polarisation reaches 1 per μm at 0.73 eV, and at 1.02 eV all of them do, a spread of 0.28 eV. The first polarisation lies along b and the last at 24° from a, 90° apart.", "Up to 7 eV, the mean ε₂, smoothed by 0.1 eV, has a peak of 28 at 2.6 eV.", "Light of 589 nm lies above the direct gap, so the index there is the real part of a complex one, which we haven't tested and which can change fast with the wavelength. The mean index doesn't rise from 656 nm to 486, where it is 5.37 and 4.49, so it has no Abbe number.", "Sunlight (AM1.5G) offers 67.2 mA/cm² above the band gap of 0.38 eV, of which a film 500 nm thick on a mirror, with no reflection at its front, absorbs 56.5. With only the radiative loss of a perfect absorber with that gap, a film's efficiency would be 7.1%.", "Spin–orbit coupling, which is left out, widens the least direct gap by 0.13 eV, and may move the onsets by as much. A solar cell's efficiency could be far from this one.", "Spin–orbit coupling may invert these bands, which would make this spectrum's edge false.", "The onsets share the error of HSE06's gap. In our tests on 27 semiconductors to which it gave under 1 eV, HSE06 missed the measured gap by 0.2 eV on average."]}, "run_times": {"this_property": ["HSE06 single point with band energies, 3 runs (8 atoms, 80 k-points, bands at 5 k-points): 20 to 35 s each on 16 vCPUs, summing to 84 s.", "r²SCAN+rVV10 single point with independent-particle optics (8 atoms, 144 k-points, 72-point k-mesh for the optics, 94 bands, k·p interpolation between the k-points): 71 s on 4 vCPUs (Intel Xeon).", "r²SCAN+rVV10 single point with independent-particle optics (8 atoms, 144 k-points, 1 k-point for the optics, 11 empty bands): 38 s on 4 vCPUs (Intel Xeon).", "Together these used 30 vCPU-minutes."]}}